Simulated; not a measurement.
{"formula": "InI", "space_group": "Cmcm", "property": "orbital make-up of the electronic states", "method": {"name": "r²SCAN+rVV10, with Löwdin's projections of the states", "program": "our DFT code", "known_error": "In our tests on 61 crystals, our DFT code and VASP agreed within 0.05 eV on a centre and 1 point on a share nine times in ten, but another choice of orbitals often changes a share by 10 to 60% of itself, and typically moves a centre by 0.1 eV, or by 0.3 for an early metal's d and 0.7 for a metal's p."}, "notes": ["Our DFT code projects the states on free atoms' orbitals, made orthogonal by Löwdin's method, and our own script averages over energy, so counts and shares are approximate.", "A shell's centre is the mean energy of the middle 80% of its filled states, over all its element's atoms, and its marks are the means around their 10% and 90% points. Its count includes its share of the bonds, so a formally empty shell has one too.", "Energies are from the valence-band top, and states are counted down to −17 eV. A shell may have gaps between its marks, so its centre is a mean and needn't be a level. Weight in a distant band can pull a mark far out, and the centre too.", "The shares of the highest filled and the lowest empty state are means over any states that are degenerate with them. Those within 0.3 eV can differ, since a flatter band nearby can outweigh that state.", "The rest of the states lies in shells that aren't named, such as most elements' outer s, or in no orbital, as between the atoms.", "These states are calculated without spin–orbit coupling, which would split I 5p and In 5p.", "The remaining notes are on the crystal's structure and ground state.", "The gap of a halide in r²SCAN+rVV10 is typically 25 to 35% too narrow, by our tests."], "caution": "The crystal's structure or ground state is in some doubt; see the notes after the results.", "structure": {"cell": {"a": 4.83, "b": 12.651, "c": 4.713}, "sites": [["In", "4c", 0, 0.0995, 0.25], ["I", "4c", 0, 0.353, 0.25]], "relaxed_in": "r²SCAN+rVV10", "starting_structure": "a measured one from the Crystallography Open Database"}, "values": {"filled_shells": {"In 5s": {"electrons_per_atom": 1.8, "centre_eV": -3.44, "lower_mark_eV": -5.8, "upper_mark_eV": -0.7}, "In 5p": {"electrons_per_atom": 1.2, "centre_eV": null, "lower_mark_eV": null, "upper_mark_eV": -1.5}, "I 5p": {"electrons_per_atom": 5.2, "centre_eV": -2.64, "lower_mark_eV": -4.7, "upper_mark_eV": -1.1}}, "shares_within_0.3_eV_of_the_valence_band_top_percent": {"In 5s": 59, "I 5p": 35, "In 5p": 5, "the rest": 1}, "shares_within_0.3_eV_of_the_conduction_band_bottom_percent": {"In 5p": 73, "I 5p": 7, "In 5s": 5, "the rest": 15}, "shares_of_the_highest_filled_state_percent": {"In 5s": 63, "I 5p": 36, "the rest": 1}, "shares_of_the_lowest_empty_state_percent": {"In 5p": 77, "In 5s": 4, "I 5p": 2, "the rest": 17}}, "ground_state": {"method": "r²SCAN+rVV10", "program": "our DFT code", "energy_above_hull_meV_per_atom": 0, "magnetic_order": "none"}, "notes_on_the_results": {"notes": ["Part of In 5p lies far down, among the s bands, which pull its lower mark down to −12.7 eV, and can pull its centre too, which comes out at −4.24 eV, so neither is given as a value.", "The remaining notes are on the crystal's structure and ground state.", "Learned potentials relaxed some other structures of this formula and put them higher, and DFT didn't calculate them, so one may still be lower."]}, "run_times": {"this_property": ["Our DFT code, r²SCAN+rVV10 single point with density of states (4 atoms, 6×6×6 k-mesh, 12×12×12 k-mesh for the density of states): 17 s on 16 vCPUs (Intel Xeon)."]}}